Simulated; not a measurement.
{"formula": "Na4Sc3VO8", "space_group": "R-3m", "property": "magnetic ground state among collinear orders", "method": {"name": "r²SCAN+U (U = 1 eV on V)", "program": "dft", "known_error": "On oxides and halides with a U in our tests, it told rightly whether a magnet has a net moment or is an antiferromagnet in 158 of 184, missed measured ordered moments by 0.3 μB on average, and gave an order to 10 of 11 that really have none. Its competing phases and elements may have used any of our builds. Put on one zero, their energies agreed within 0.13 meV per atom in nine of ten, but about one magnetic run in fifty ended in another state."}, "notes": ["The moments are spins alone, and a site's is that within a sphere whose radius is about 0.4 of its atom's shortest bond.", "In our tests on oxides, the gap in r²SCAN with a U missed measured ones by 0.5 eV on average, and was about as often too wide as too narrow."], "caution": "Some of these results are doubtful; see the notes after them.", "structure": {"cell": {"a": 6.242, "c": 16.151}, "sites": [["Na", "3a", 0, 0, 0], ["Na", "9e", 0.5, 0, 0], ["Sc", "9d", 0.5, 0, 0.5], ["V", "3b", 0, 0, 0.5], ["O", "6c", 0, 0, 0.2348], ["O", "18h", 0.1634, 0.8366, 0.568]], "relaxed_in": "r²SCAN+U (U = 1 eV on V)", "starting_structure": "a calculated one from the Alexandria database"}, "values": {"magnetic_order": "antiferromagnetic", "kind_of_order_is_decided_in_this_method": true, "net_moment_μB_per_formula_unit": 0.0, "site_moments_μB": {"V": [1.57, -1.57]}, "list_of_orders": [{"order": "the ground state's order (spins opposed in 2/3 of the V–V pairs at 6.24 Å and 1/3 at 6.48 Å)", "energy_meV_per_magnetic_atom": -1.7}, {"order": "spins opposed in 2/3 of the V–V pairs at 6.24 Å and 2/3 at 6.48 Å", "energy_meV_per_magnetic_atom": -1.7}, {"order": "parallel spins", "energy_meV_per_magnetic_atom": 0}, {"order": "spins opposed in none of the V–V pairs at 6.24 Å and all at 6.48 Å", "energy_meV_per_magnetic_atom": 0.0}]}, "ground_state": {"method": "r²SCAN+U", "program": "dft", "energy_above_hull_meV_per_atom": 12}, "notes_on_the_results": {"notes": ["By their coarse meshes of k-points, the list's energies can be several meV off.", "Spins are opposed in 2/3 of the V–V pairs at 6.24 Å and in 1/3 at 6.48 Å. The spins form alternating (101) layers, 5.1 Å apart. With its spins parallel, the net moment is 2.00 μB per formula unit, which counts the spin outside the spheres too.", "This is the lowest state found from five collinear starts. The list's distances and energies, per V, are from rougher runs with fewer k-points, on the structure relaxed from parallel spins. With the full k-points, and relaxed only where that promised a gain, this state lies 1.7 meV per V below parallel spins. Relaxing this order promised next to no gain, so its structure is the one to which the parallel start relaxed. The list leaves out the state without moments, which lies at +1882.", "The electrons with a U may settle in several states, and this is the lowest that a search found in this cell."]}}